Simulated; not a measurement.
{"formula": "GaAl7N8", "space_group": "Cm", "property": "a dopant's or impurity's charge states, levels and formation energy", "of": {"defect": "Br on N's site", "site": ["N", "4b", 0.1471, 0.2548, 0.1709]}, "series": ["Guests on N's site in GaAl7N8 (Cm)", "Br on N's site in different crystals"], "results": {"r²SCAN": {"method": {"name": "r²SCAN supercell at one k-point, searched from several starting structures in PBEsol, corrected for its size, and set against HSE06's band edges, with the energies of the states that are stable or nearly so from a larger supercell of 128 atoms", "program": "VASP 6.6.1 for the supercells and the alignment of the band edges, and our DFT code for the host's permittivities, gap in HSE06 and competing phases, with our own scripts for the search, the relaxations and the size correction", "known_error": "As it's run here, against 16 measured levels of s and p elements on a site (12 in Si or Ge), this method was 0.09 eV off on average, or 7% of the gap (34% at worst), where guessing mid-gap is 31% off. That passed our mark. It gave no value for 2 more. The tests of the method as it's run here weren't blind: the calculation, and our rules for which values count, were refined after results on those cases had been seen, though nothing was fitted to them. Formation energies were checked only for 8 interstitial 3d metals in Si, and were 0.43 eV (16%) from measured ones on average, and mostly too low.", "formation_energies": "They are VASP's, all lowered by 0.16 eV, which is our DFT code's difference from it on single points at a charge of +2, each with its own elements. That is because VASP's PAW files here are lighter."}, "values": {"host_band_gap_in_HSE06_eV": 5.23, "stable_charges": [2, 1, 0], "transition_levels": [{"charges": "+2/+1", "above_valence_band_eV": 4.24, "below_conduction_band_eV": 0.99}, {"charges": "+1/0", "above_valence_band_eV": 4.64, "below_conduction_band_eV": 0.59}], "formation_energy_with_fermi_level_at_valence_band_top_eV": {"+2": -0.23, "+1": 4.01, "0": 8.65, "-1": 14.01, "-2": 19.56}, "formation_energy_with_fermi_level_in_mid_gap_eV": 5.0, "growth_for_these_energies": {"favours_the_defect": "most", "chemical_potentials_from_elements_at_0_K_eV": {"Br": -1.34, "N": -1.3}, "in_equilibrium_with": ["elemental Ga", "solid GaN from the Materials Project", "solid Ga₃Br₅ (structure from our own calculations)"]}, "unpaired_electrons": {"+2": 0, "+1": 1, "0": 0}, "capture_of_a_carrier": {"charge_before": 1, "captures": "hole", "zero_phonon_line_eV": 4.24, "relaxation_energy_eV": 1.26, "mean_phonon_energy_meV": 71, "huang_rhys_factor": 17.6, "classical_barrier_to_nonradiative_capture_eV": 1.76, "emission_peak_if_radiative_eV": 2.98, "emission_width_at_300_K_eV": 0.75}}, "bader_charges": {"method": "Bader's partition of r²SCAN's density in our DFT code, on VASP's structures and spins, in units of e. They are usually much smaller than formal charges.", "by_the_cell's_charge": {"+2": {"guest": -0.85, "atom_that_it_replaces": -2.29, "nearest_neighbours": [{"element": "Ga", "count": 1, "mean_charge": 1.6, "in_the_perfect_crystal": 1.65}, {"element": "Al", "count": 3, "mean_charge": 2.49, "in_the_perfect_crystal": 2.5}]}, "+1": {"guest": -0.9, "atom_that_it_replaces": -2.29, "nearest_neighbours": [{"element": "Ga", "count": 1, "mean_charge": 1.03, "in_the_perfect_crystal": 1.65}, {"element": "Al", "count": 3, "mean_charge": 2.49, "in_the_perfect_crystal": 2.5}]}, "0": {"guest": -0.88, "atom_that_it_replaces": -2.29, "nearest_neighbours": [{"element": "Ga", "count": 1, "mean_charge": 0.45, "in_the_perfect_crystal": 1.65}, {"element": "Al", "count": 3, "mean_charge": 2.49, "in_the_perfect_crystal": 2.5}]}}}, "second_code": {"method": "Our DFT code repeated the stable states in r²SCAN as single points on VASP's structures and spins, with its own PAW files and its own energies of the elements. It then searched each for a lower electronic state, with the spin free and the atoms held. The structures, the band edges, any change in a larger supercell and any hydrogen-like estimate are taken from the first calculation, so those aren't checked.", "levels_above_valence_band": {"(+2/+1)": {"VASP_eV": 4.24, "dft_eV": 4.26, "difference_as_percent_of_the_gap": 0.4}, "(+1/0)": {"VASP_eV": 4.64, "dft_eV": 4.66, "difference_as_percent_of_the_gap": 0.3}}, "formation_energy_from_the_elements_in_mid_gap": {"VASP_eV": 5.12, "dft_eV": 4.96, "difference_as_percent": -3.2}, "search_by_charge": {"+2": "It found no state more than 0.05 eV lower.", "+1": "It found no state more than 0.05 eV lower.", "0": "It found no state more than 0.05 eV lower."}}, "g0w0": {"method": "Our DFT code ran G₀W₀ from r²SCAN, without spin–orbit coupling, on the host's own cell, with a k-mesh of 3×3×3, and on the defect's closed shells, with the supercell's 64 sites and one k-point. A closed shell's quasiparticle gives the level with the atoms held, and our own code corrects that for the cell's size, taking its charge as a point. VASP's energy of the relaxation that follows is added where an electron leaves, and subtracted where one arrives. A level that takes several electrons at once is the mean of its steps. These levels weren't converged in the cell's size or checked against measurements, and a d or f level can depend strongly on the functional from which G₀W₀ starts.", "host's_gap_eV": 5.96, "levels": {"(+2/+1)": {"r²SCAN's_level_as_percent_of_HSE06's_gap": 81, "G₀W₀'s_level_above_its_valence_band_eV": 4.6, "as_percent_of_its_gap": 77, "steps": [{"from_charge": 2, "to_charge": 1, "G₀W₀'s_level_with_the_atoms_held_eV": 5.67, "r²SCAN's_relaxation_energy_eV": 1.1, "change_in_a_larger_supercell_eV": 0.02}]}, "(+1/0)": {"r²SCAN's_level_as_percent_of_HSE06's_gap": 89, "G₀W₀'s_level_above_its_valence_band_eV": 4.79, "as_percent_of_its_gap": 80, "steps": [{"from_charge": 0, "to_charge": 1, "G₀W₀'s_level_with_the_atoms_held_eV": 3.14, "r²SCAN's_relaxation_energy_eV": 1.54, "change_in_a_larger_supercell_eV": 0.11}]}}}}, "HSE06": {"method": {"name": "HSE06 supercell at one k-point, with the atoms relaxed from where r²SCAN left them after a search in PBEsol, and corrected for its size, with r²SCAN's changes of energy in a larger supercell of 128 atoms", "program": "Our DFT code, after the semilocal runs in VASP 6.6.1, with our own scripts for the search, the relaxations and the size correction", "known_error": "As it's run here, against 18 measured levels of s and p elements on a site (13 in Si or Ge), this method was 0.08 eV off on average, or 9% of the gap (36% at worst), and mostly too high, where guessing mid-gap is 32% off. That passed our mark. The tests of the method as it's run here weren't blind: the calculation, and our rules for which values count, were refined after results on those cases had been seen, though nothing was fitted to them."}, "values": {"host_band_gap_eV": 5.23, "stable_charges": [2, 1, 0], "transition_levels": [{"charges": "+2/+1", "above_valence_band_eV": 4.27, "below_conduction_band_eV": 0.96}, {"charges": "+1/0", "above_valence_band_eV": 4.55, "below_conduction_band_eV": 0.68}], "capture_of_a_carrier": {"charge_before": 1, "captures": "hole", "zero_phonon_line_eV": 4.27, "relaxation_energy_eV": 1.17, "mean_phonon_energy_meV": 73, "huang_rhys_factor": 15.9, "classical_barrier_to_nonradiative_capture_eV": 2.06, "emission_peak_if_radiative_eV": 3.1, "emission_width_at_300_K_eV": 0.73}}}, "DD-RSH-CAM": {"method": {"name": "DD-RSH-CAM supercell at one k-point, with the atoms relaxed from where r²SCAN left them after a search in PBEsol, and corrected for its size, with r²SCAN's changes of energy in a larger supercell of 128 atoms", "program": "Our DFT code, after the semilocal runs in VASP 6.6.1, with our own scripts for the search, the relaxations and the size correction", "known_error": "As it's run here, against 16 measured levels of s and p elements on a site (13 in Si or Ge), this method was 0.10 eV off on average, or 10% of the gap (42% at worst), and mostly too high, where guessing mid-gap is 31% off. That passed our mark. It gave no value for 2 more. The tests of the method as it's run here weren't blind: the calculation, and our rules for which values count, were refined after results on those cases had been seen, though nothing was fitted to them."}, "values": {"host_band_gap_eV": 5.99, "stable_charges": [2, 1, 0, -1], "transition_levels": [{"charges": "+2/+1", "above_valence_band_eV": 4.88, "below_conduction_band_eV": 1.11}, {"charges": "+1/0", "above_valence_band_eV": 5.23, "below_conduction_band_eV": 0.76}, {"charges": "0/-1", "above_valence_band_eV": 5.9, "below_conduction_band_eV": 0.08}], "capture_of_a_carrier": {"charge_before": 1, "captures": "hole", "zero_phonon_line_eV": 4.88, "relaxation_energy_eV": 1.18, "mean_phonon_energy_meV": 75, "huang_rhys_factor": 15.8, "classical_barrier_to_nonradiative_capture_eV": 2.88, "emission_peak_if_radiative_eV": 3.69, "emission_width_at_300_K_eV": 0.74}}}}, "agreement": "The functionals r²SCAN, HSE06 and DD-RSH-CAM agree that this defect can turn positive (a donor level), but not on whether it can also turn negative (an acceptor level): in r²SCAN and HSE06 it is stable at a charge of +2, +1 and 0; in DD-RSH-CAM at +2, +1, 0 and −1. A level counts here however deep it is, and needn't dope the crystal. Of the levels that can be compared, (+1/0) differs most: r²SCAN, HSE06 and DD-RSH-CAM put it 89%, 87% and 87% of the way up their gaps, and differ by 2% of the gap. These results aren't independent: the hybrids start from r²SCAN's structures and spins, or from each other's, and try no other charge, and r²SCAN takes HSE06's band edges.", "formation_energy_from_the_elements_in_mid_gap": {"about": "The guest comes from its element at 0 K, and any atom that it replaces returns to its own, so no compound limits their chemical potentials. The Fermi level is in the middle of HSE06's gap, and each method has its own lowest charge there. The elements have r²SCAN's structures and magnetic orders in each method, but for weak moments and moves worth under 0.05 eV, and any change that r²SCAN found in a larger supercell is added in each. Unless it's noted otherwise, the r²SCAN and rev-vdW-DF2 values are VASP's, shifted by our DFT code's difference from it on single points in r²SCAN. The HSE06 value comes from the same code and supercells as its levels, with no dispersion forces. The rev-vdW-DF2 value comes from single points in VASP on r²SCAN's structures and spins, at each charge within 0.5 eV of the lowest in r²SCAN. HSE06's and rev-vdW-DF2's formation energies haven't been checked against measurements.", "r²SCAN": {"program": "VASP, shifted towards our DFT code", "charge": 2, "energy_eV": 4.96}, "HSE06": {"program": "our DFT code", "charge": 2, "energy_eV": 4.83, "by_charge_with_fermi_level_at_valence_band_top_eV": {"+2": -0.4, "+1": 3.86, "0": 8.42}}, "rev-vdW-DF2": {"program": "VASP, shifted towards our DFT code", "charge": 2, "energy_eV": 5.08}, "agreement": {"on_the_sign": "they agree", "spread_eV": 0.25, "spread_as_percent_of_the_mean_size": 5}}, "explaining_quantities": {"about": "These are for the first supercell, and the charges that came out stable, except those whose energy is only an estimate. Each functional relaxes from the last one's structure, and stops once it's predicted to gain under 8 meV more (16 in r²SCAN, after its first step), so distances may be a few hundredths of an Å off its own minimum, or still the last one's. One k-point can split bonds that should be equal, by as much as 6% for a soft centre in a narrow gap, and so a splitting of that size doesn't show a real distortion. A guest's move off its site may be false too. Orbitals are Kohn–Sham ones at the supercell's one k-point, which misses the band edges, and count from that functional's own valence-band top with no correction for the cell's charge, so they aren't transition levels. The nearest atoms needn't all be bonded.", "host_band_edges_on_r²SCAN's_structure_with_the_mean_potentials_aligned": {"r²SCAN": {"valence_band_top_eV": 0.0, "conduction_band_bottom_eV": 4.48}, "HSE06": {"valence_band_top_eV": -0.63, "conduction_band_bottom_eV": 4.59}}, "host_static_permittivity_in_r²SCAN_principal_values": [8.0, 8.0, 9.3], "r²SCAN": {"moments_and_shares": "within VASP's atomic spheres", "nearest_atoms_of_the_replaced_atom_Å": {"Al": [1.88, 1.88, 1.89], "Ga": [1.94]}, "by_charge": {"+2": {"nearest_atoms_Å": {"Al": [2.33, 2.34, 2.48], "Ga": [2.38]}, "guest_off_its_site_Å": 0.1, "largest_move_of_a_host_atom_Å": 0.68, "the_cell's_moment_μB": 0, "highest_filled_orbital": {"eV": -0.22, "percent_on_the_guest": 1}, "lowest_empty_orbital": {"eV": 5.11, "percent_on_the_guest": 1}}, "+1": {"nearest_atoms_Å": {"Al": [2.32, 2.33, 2.5], "Ga": [2.56]}, "guest_off_its_site_Å": 0.14, "largest_move_of_a_host_atom_Å": 0.71, "the_cell's_moment_μB": 1, "moment_on_the_guest_μB": 0.0, "highest_filled_orbital": {"eV": 3.37, "percent_on_the_guest": 1}, "lowest_empty_orbital": {"eV": 4.82, "percent_on_the_guest": 0}}, "0": {"nearest_atoms_Å": {"Al": [2.33, 2.33, 2.64], "Ga": [2.51]}, "guest_off_its_site_Å": 0.2, "largest_move_of_a_host_atom_Å": 0.78, "the_cell's_moment_μB": 0, "highest_filled_orbital": {"eV": 2.9, "percent_on_the_guest": 0}, "lowest_empty_orbital": {"eV": 5.12, "percent_on_the_guest": 11}}}}, "HSE06": {"moments_and_shares": "Hirshfeld's and Voronoi's, in our DFT code", "nearest_atoms_of_the_replaced_atom_Å": {"Al": [1.88, 1.88, 1.9], "Ga": [1.93]}, "by_charge": {"+2": {"nearest_atoms_Å": {"Al": [2.34, 2.35, 2.47], "Ga": [2.38]}, "guest_off_its_site_Å": 0.11, "largest_move_of_a_host_atom_Å": 0.69, "the_cell's_moment_μB": 0, "highest_filled_orbital": {"eV": -0.24, "percent_on_the_guest": 1}, "lowest_empty_orbital": {"eV": 5.88, "percent_on_the_guest": 0}}, "+1": {"nearest_atoms_Å": {"Al": [2.34, 2.35, 2.48], "Ga": [2.54]}, "guest_off_its_site_Å": 0.15, "largest_move_of_a_host_atom_Å": 0.7, "the_cell's_moment_μB": 1, "moment_on_the_guest_μB": 0.0, "highest_filled_orbital": {"eV": 3.74, "percent_on_the_guest": 1}, "lowest_empty_orbital": {"eV": 5.66, "percent_on_the_guest": 0}}, "0": {"nearest_atoms_Å": {"Al": [2.34, 2.34, 2.62], "Ga": [2.49]}, "guest_off_its_site_Å": 0.19, "largest_move_of_a_host_atom_Å": 0.78, "the_cell's_moment_μB": 0, "highest_filled_orbital": {"eV": 3.16, "percent_on_the_guest": 1}, "lowest_empty_orbital": {"eV": 5.92, "percent_on_the_guest": 9}}}}, "DD-RSH-CAM": {"moments_and_shares": "Hirshfeld's and Voronoi's, in our DFT code", "nearest_atoms_of_the_replaced_atom_Å": {"Al": [1.88, 1.88, 1.89], "Ga": [1.93]}, "by_charge": {"+2": {"nearest_atoms_Å": {"Al": [2.34, 2.35, 2.47], "Ga": [2.38]}, "guest_off_its_site_Å": 0.11, "largest_move_of_a_host_atom_Å": 0.69, "the_cell's_moment_μB": 0, "highest_filled_orbital": {"eV": -0.26, "percent_on_the_guest": 1}, "lowest_empty_orbital": {"eV": 6.75, "percent_on_the_guest": 1}}, "+1": {"nearest_atoms_Å": {"Al": [2.34, 2.35, 2.48], "Ga": [2.53]}, "guest_off_its_site_Å": 0.14, "largest_move_of_a_host_atom_Å": 0.69, "the_cell's_moment_μB": 1, "moment_on_the_guest_μB": 0.0, "highest_filled_orbital": {"eV": 3.95, "percent_on_the_guest": 0}, "lowest_empty_orbital": {"eV": 6.63, "percent_on_the_guest": 0}}, "0": {"nearest_atoms_Å": {"Al": [2.34, 2.35, 2.62], "Ga": [2.49]}, "guest_off_its_site_Å": 0.18, "largest_move_of_a_host_atom_Å": 0.79, "the_cell's_moment_μB": 0, "highest_filled_orbital": {"eV": 3.42, "percent_on_the_guest": 1}, "lowest_empty_orbital": {"eV": 6.84, "percent_on_the_guest": 6}}, "-1": {"nearest_atoms_Å": {"Al": [2.34, 2.46, 2.64], "Ga": [2.5]}, "guest_off_its_site_Å": 0.14, "largest_move_of_a_host_atom_Å": 0.8, "the_cell's_moment_μB": 1, "moment_on_the_guest_μB": 0.0, "highest_filled_orbital": {"eV": 4.08, "percent_on_the_guest": 0}, "lowest_empty_orbital": {"eV": 6.84, "percent_on_the_guest": 5}}}}}, "structure": {"host": {"relaxed_in": "r²SCAN", "relaxed_by": "our DFT code", "cell": {"a": 10.019, "b": 6.231, "c": 7.364, "beta": 132.87}, "sites": [["Ga", "2a", 0, 0, 0], ["Al", "2a", 0.0854, 0, 0.6667], ["Al", "2a", 0.5012, 0, 0.0005], ["Al", "2a", 0.5827, 0, 0.666], ["Al", "4b", 0.2511, 0.2502, 0.5008], ["Al", "4b", 0.3348, 0.2494, 0.1681], ["N", "2a", 0.3109, 0, 0.0007], ["N", "2a", 0.3929, 0, 0.6667], ["N", "2a", 0.8052, 0, 1], ["N", "2a", 0.8928, 0, 0.6602], ["N", "4b", 0.0613, 0.2506, 0.5008], ["N", "4b", 0.1471, 0.2548, 0.1709]], "starting_structure": "an ordered model of a disordered alloy, made by putting other elements into a structure from the Materials Project or the Crystallography Open Database and relaxing it with the learned potential PET-OMat"}, "defect_in_r²SCAN": {"supercell_vectors_Å": [[-5.009, -6.231, -5.396], [5.009, -6.231, 5.396], [-5.01, -6.231, 5.398]], "the_16_nearest_atoms_from_the_guest_by_charge_Å": {"+2": [["Al", -0.86, 1.86, -1.1], ["Al", -0.87, -0.01, 2.17], ["Ga", -0.88, -1.9, -1.12], ["Al", 2.48, -0.01, -0.01], ["N", 2.41, 1.58, -0.93], ["N", 2.48, -0.01, 1.84], ["N", 2.48, -1.61, -0.94], ["N", -0.1, 3.1, 0.0], ["N", -0.09, 1.56, 2.69], ["N", -0.12, -1.58, 2.74], ["N", -0.12, 1.58, -2.75], ["N", -0.1, -3.18, 0.01], ["N", -0.09, -1.59, -2.79], ["N", -2.68, 0.0, 1.81], ["N", -2.68, 1.57, -0.92], ["Al", -3.26, 0.0, -0.01]], "+1": [["Al", -0.8, 0.07, 2.18], ["Al", -0.82, 1.92, -1.04], ["Al", 2.5, 0.06, 0.04], ["Ga", -0.93, -2.06, -1.2], ["N", 2.43, 1.66, -0.89], ["N", 2.54, -1.53, -0.89], ["N", 0.0, -3.11, 0.13], ["N", 2.5, 0.06, 1.89], ["N", 0.01, -1.45, -2.78], ["N", -0.09, 1.67, -2.7], ["N", -0.05, 1.64, 2.73], ["N", -0.09, -1.5, 2.81], ["N", -0.08, 3.19, 0.04], ["N", -2.62, 0.08, 1.86], ["Al", -3.23, 0.09, 0.05], ["N", -2.65, 1.66, -0.86]], "0": [["Al", -0.81, 1.94, -1.0], ["Al", -0.8, 0.13, 2.19], ["Ga", -0.89, -2.03, -1.18], ["Al", 2.63, 0.11, 0.07], ["N", 2.42, 1.72, -0.87], ["N", 0.13, -3.11, 0.19], ["N", 0.13, -1.4, -2.8], ["N", 2.65, -1.48, -0.86], ["N", 2.48, 0.12, 1.93], ["N", -0.07, 1.72, -2.66], ["N", -0.08, -1.44, 2.83], ["N", -0.04, 1.7, 2.74], ["N", -0.07, 3.23, 0.06], ["N", -2.63, 0.16, 1.9], ["N", -2.64, 1.73, -0.82], ["Al", -3.34, 0.23, 0.12]]}}}, "notes": {"on all the methods": ["Charges from +2 to −4 were calculated, in a supercell of 64 atoms whose images lie 9.6 Å apart. There, at one mean-value k-point, away from Γ, VASP relaxed 138 defect structures with PBEsol, and then, with r²SCAN, the best at each charge that the defect held. A relaxation stops, often at its first step in the second functional, once it is predicted to gain under 4 meV more in the first or 8 meV in the second (16 after its first step), and that gain is counted. One that runs out of steps may have up to 50 meV left. The size correction (after Kumagai and Oba) uses a static permittivity of 8.0 to 9.3 by axis. Of the structures in PBEsol, 52 began from random distortions on the reported site, at charges of +2, +1, 0, −1 and −2. Where PBEsol left other forms near the best there, the lowest few were relaxed in r²SCAN too. That stage found no clearly lower state that is counted. Each of three sites of N had its own search through the charges. The numbers here are for the site N6, on which the defect costs least in r²SCAN, to within 0.05 eV, at a charge of 0. Of the six sites that N has, only three were calculated.", "The levels on the other sites are only for information, and are from r²SCAN's energies in the first supercell, counted from HSE06's valence-band top. On N5 it costs 0.09 eV more in mid-gap, and has (+2/0) unsettled at 4.81 eV. On N3 it costs 0.17 eV more in mid-gap, and has (+2/0) unsettled at 4.72 eV. So a lower state on another site may have been missed.", "Only the nearest neighbours are listed, so longer bonds may be left out.", "An element's sites are numbered in the order in which the structure lists them.", "Every value leaves out spin–orbit coupling, which in r²SCAN hardly changes the host's gap.", "The host was relaxed with its symmetry kept. On a coarser k-mesh that both codes took, VASP's gap with the supercell's PAW files differs from our DFT code's in HSE06 by −0.008 eV (−0.2%), and in DD-RSH-CAM by −0.045 eV (−0.7%). The conduction-band bottom is set by our DFT code's gap, so depths below it from VASP's cells would change by as much against VASP's own.", "DD-RSH-CAM's share of exact exchange comes from the electronic permittivity in r²SCAN, and wasn't made self-consistent. Fitted to the screening in the random-phase approximation on r²SCAN's bands, its inverse range is 1.44 Å⁻¹.", "The search can still miss a lower structure. In 91 settled defects of a random sample, twelve further random starting structures at each charge that they held lowered the least energy at some Fermi level by over 0.1 eV in 11, in r²SCAN's first supercell. The median of those falls was 0.4 eV (17% of the gap), and the largest 1.9 eV. Counting unstable charges too, 27 of 424 states fell by over 0.1 eV. This record's values include no such further random structures.", "To scale any error here, 0.1 eV is 1.9% of this crystal's gap in HSE06. The tests and other runs of ours that the methods' notes cite mostly used earlier builds of the programs."], "on r²SCAN": ["Aligned by the mean electrostatic potential, HSE06's valence-band top lies 0.63 eV below r²SCAN's, and its conduction-band bottom 0.11 eV above r²SCAN's, whose gap is 4.48 eV with the supercell's settings. Unless it is said below, a deep level stays put while those edges move, so its depth changes by that edge's shift.", "With r²SCAN, VASP also relaxed the states that are stable or nearly so in a larger supercell, of 128 atoms whose images lie 11.8 Å apart, and corrected them likewise. That changed their energies by −0.05 eV at +2, −0.03 eV at +1, +0.08 eV at 0 and +0.20 eV at −1. The results include those changes, while the structures and the relaxation that follows a capture are the first cell's. Any other charge takes the change of the nearest one that was repeated. Counting from the valence-band top, the first cell alone gave (+2/+1) at 4.21 eV; (+1/0) at 4.53 eV. A still larger cell might move (+1/0) by up to as much again, either way.", "No negative state was found to be stable in the gap (though the crossing (0/−1) lies only 0.13 eV inside the conduction band).", "At a charge of +2, it has 3 Al at 2.33 to 2.48 Å and 1 Ga at 2.38 Å, where N had 3 Al at 1.89 Å and 1 Ga at 1.94 Å. At a charge of +1, with one unpaired electron and 41% of the atoms' spin on one Ga, it has 3 Al at 2.32 to 2.50 Å and 1 Ga at 2.56 Å, where N had 3 Al at 1.89 Å and 1 Ga at 1.94 Å, and one Ga atom has moved 0.7 Å away from the defect's site. At a charge of 0, it has 3 Al at 2.33 to 2.64 Å and 1 Ga at 2.51 Å, where N had 3 Al at 1.89 Å and 1 Ga at 1.94 Å, and one Al atom has moved 0.8 Å away from the defect's site.", "These energies put the crystal 2 meV per atom above its competing phases of other formulas, which is within the functional's error, so it is taken as level with them, which narrows the chemical potentials' range or fixes them.", "At a charge of +1 the defect can capture a hole from the valence-band top, which frees 4.24 eV. The atoms then move, by 2.7 amu^½ Å in mass-weighted distance, and give 1.26 eV to phonons, so the emission peaks at 2.98 eV. Of that relaxation, 0.18 eV is the correction for the cell's size, mostly for the ions' polarisation beyond it. The motion and its forces are only those within the cell. By the forces that set off that motion, the phonons' mean energy is 71 meV, and so the Huang–Rhys factor is 18. That makes the band 0.71 eV wide at half its height in the cold, and 0.75 eV at 300 K. The two states' parabolas cross 1.8 eV up, which is the classical barrier to capture without light. Any error in HSE06's gap passes into these energies. Stiff modes rule the phonons' mean energy, so the Huang–Rhys factor is a lower bound. In our tests of an earlier version of this method in GaN, emission peaks were 0.15 to 0.9 eV too low, or 4 to 26% of its gap.", "With the Fermi level at the valence-band top, the formation energy is 25.74 eV at a charge of −3 and 31.89 eV at −4. By these runs those charges are never stable, and in a larger cell the defect may not keep them.", "Br₂ and N₂ are taken as no richer than at 1000 K and 1 bar, and all else is at 0 K. With the Fermi level less than 0.11 eV above the valence-band top its energy is below zero, so it would form until it had pushed the Fermi level back.", "The supercell's shape and volume were held, and the strain around this Br reaches its images, so the formation energies may be too high or too low.", "HSE06 often makes so wide a gap too narrow, by a few tenths of an eV or, in the widest, by over 2 eV, so levels may lie further from one edge or both than is given, and one just inside the true gap may be missed. The edges' error also passes into the formation energies of charged states, and of those with a shallow or localised carrier.", "The chemical potentials rest on energies at 0 K in r²SCAN, by our DFT code, of the elements, the host and any competing phases, each relaxed within its symmetry and searched for lower magnetic states in small cells. Those phases were picked from lists of known and predicted crystals by earlier calculations and learned potentials' estimates, so one may have been missed. Unmeasured cells that seem to be only the host with a little of the guest weren't counted.", "The potentials depend on a compound of which our lists have no measured structure. If it isn't really so stable, the defect would usually cost less."], "on HSE06": ["Our DFT code then relaxed the perfect cell and seven of the defect's structures in HSE06, on the same lattice. The perfect cell's atoms moved by up to 0.01 Å, which gained 0.01 eV, and the defect's structures were given the same moves beforehand. The valence-band top and the gap of 5.23 eV are HSE06's by our DFT code for the crystal's own cell, whose atoms were relaxed likewise, but on a k-mesh and with its symmetry kept. That hardly changed the gap.", "At each structure's end our DFT code searched for a lower electronic state, with the net spin free. The atoms were held in that search, so it can miss a state that is lower only once they have moved. For the states that count it found none more than 0.03 eV lower.", "With r²SCAN, VASP also relaxed the states that are stable or nearly so in a larger supercell, of 128 atoms whose images lie 11.8 Å apart, and corrected them likewise. That changed their energies by −0.05 eV at +2, −0.03 eV at +1, +0.08 eV at 0 and +0.20 eV at −1. HSE06 wasn't run in that cell, and its energies at those charges are given the same changes. A still larger cell might move a level by up to as much again, either way. Any other charge takes the change of the nearest one that was repeated.", "As the Fermi level rises through the gap, the defect's charge goes from +2 to +1, then 0. (+2/+1) lies 4.27 eV above the valence-band top and 0.96 eV below the conduction-band bottom. (+1/0) lies 4.55 eV above the valence-band top and 0.68 eV below the conduction-band bottom. No negative state was found to be stable in the gap (though the crossing (0/−1) lies only 0.11 eV inside the conduction band).", "Counting from the valence-band top, the study from r²SCAN's energies, in the same gap, has (+2/+1) at 4.24 eV; (+1/0) at 4.64 eV.", "At a charge of +2, it has 3 Al at 2.34 to 2.47 Å and 1 Ga at 2.38 Å, where N had 3 Al at 1.89 Å and 1 Ga at 1.93 Å. At a charge of +1, with one unpaired electron, it has 3 Al at 2.34 to 2.48 Å and 1 Ga at 2.54 Å, where N had 3 Al at 1.89 Å and 1 Ga at 1.93 Å, and one Ga atom has moved 0.7 Å away from the defect's site. At a charge of 0, it has 3 Al at 2.34 to 2.62 Å and 1 Ga at 2.49 Å, where N had 3 Al at 1.89 Å and 1 Ga at 1.93 Å, and one Al atom has moved 0.8 Å away from the defect's site.", "The defect's own relaxation in HSE06 gained 0.02 eV at +2, 0.02 eV at +1, 0.03 eV at 0, 0.03 eV at −1, 0.02 eV at −2, 0.04 eV at −3 and 0.03 eV at −4.", "At a charge of +1 the defect can capture a hole from the valence-band top, which frees 4.27 eV. The atoms then move, by 2.6 amu^½ Å in mass-weighted distance, and give 1.17 eV to phonons, so the emission peaks at 3.10 eV. Of that relaxation, 0.17 eV is the correction for the cell's size, mostly for the ions' polarisation beyond it. The motion and its forces are only those within the cell. By the forces that set off that motion, the phonons' mean energy is 73 meV, and so the Huang–Rhys factor is 16. That makes the band 0.69 eV wide at half its height in the cold, and 0.73 eV at 300 K. The two states' parabolas cross 2.1 eV up, which is the classical barrier to capture without light. Any error in HSE06's gap passes into these energies. Stiff modes rule the phonons' mean energy, so the Huang–Rhys factor is a lower bound. This hybrid's light, as it's calculated here, wasn't checked against measurement.", "HSE06 often makes so wide a gap too narrow, by a few tenths of an eV or, in the widest, by over 2 eV, so levels may lie further from one edge or both than is given, and one just inside the true gap may be missed."], "on DD-RSH-CAM": ["Our DFT code then relaxed the perfect cell and seven of the defect's structures in DD-RSH-CAM, on the same lattice. The perfect cell's atoms moved by up to 0.01 Å, which gained 0.00 eV, and the defect's structures were given the same moves beforehand. The valence-band top and the gap of 5.99 eV are DD-RSH-CAM's by our DFT code for the crystal's own cell, whose atoms were relaxed likewise, but on a k-mesh and with its symmetry kept. That hardly changed the gap. DD-RSH-CAM's share of exact exchange falls from 100% at short range to 23% at long range, which is the inverse of the crystal's electronic permittivity, and is half way between at 0.3 Å.", "At each structure's end our DFT code searched for a lower electronic state, with the net spin free. The atoms were held in that search, so it can miss a state that is lower only once they have moved. For the states that count it found none more than 0.03 eV lower.", "With r²SCAN, VASP also relaxed the states that are stable or nearly so in a larger supercell, of 128 atoms whose images lie 11.8 Å apart, and corrected them likewise. That changed their energies by −0.05 eV at +2, −0.03 eV at +1, +0.08 eV at 0 and +0.20 eV at −1. DD-RSH-CAM wasn't run in that cell, and its energies at those charges are given the same changes. A still larger cell might move a level by up to as much again, either way. Any other charge takes the change of the nearest one that was repeated.", "As the Fermi level rises through the gap, the defect's charge goes from +2 to +1, then 0, then −1. (+2/+1) lies 4.88 eV above the valence-band top and 1.11 eV below the conduction-band bottom. (+1/0) lies 5.23 eV above the valence-band top and 0.76 eV below the conduction-band bottom. (0/−1) lies 5.90 eV above the valence-band top and 0.08 eV below the conduction-band bottom.", "Counting from the valence-band top, the study from r²SCAN's energies, in HSE06's gap of 5.2 eV, has (+2/+1) at 4.24 eV; (+1/0) at 4.64 eV. That puts (+2/+1) 0.99 eV and (+1/0) 0.59 eV below HSE06's conduction-band bottom.", "At a charge of +2, it has 3 Al at 2.34 to 2.47 Å and 1 Ga at 2.38 Å, where N had 3 Al at 1.89 Å and 1 Ga at 1.93 Å. At a charge of +1, with one unpaired electron, it has 3 Al at 2.34 to 2.48 Å and 1 Ga at 2.53 Å, where N had 3 Al at 1.89 Å and 1 Ga at 1.93 Å. At a charge of 0, it has 3 Al at 2.34 to 2.62 Å and 1 Ga at 2.49 Å, where N had 3 Al at 1.89 Å and 1 Ga at 1.93 Å, and one Al atom has moved 0.8 Å away from the defect's site. At a charge of −1, with one unpaired electron and 45% of the atoms' spin on two Al and one Ga, it has 3 Al at 2.34 to 2.64 Å and 1 Ga at 2.50 Å, where N had 3 Al at 1.89 Å and 1 Ga at 1.93 Å, and one N atom has moved 0.8 Å away from the defect's site.", "The defect's own relaxation in DD-RSH-CAM gained 0.02 eV at +2, 0.03 eV at +1, 0.04 eV at 0, 0.04 eV at −1, 0.04 eV at −2, 0.06 eV at −3 and 0.04 eV at −4.", "At a charge of +1 the defect can capture a hole from the valence-band top, which frees 4.88 eV. The atoms then move, by 2.5 amu^½ Å in mass-weighted distance, and give 1.18 eV to phonons, so the emission peaks at 3.69 eV. Of that relaxation, 0.17 eV is the correction for the cell's size, mostly for the ions' polarisation beyond it. The motion and its forces are only those within the cell. By the forces that set off that motion, the phonons' mean energy is 75 meV, and so the Huang–Rhys factor is 16. That makes the band 0.70 eV wide at half its height in the cold, and 0.74 eV at 300 K. The two states' parabolas cross 2.9 eV up, which is the classical barrier to capture without light. Any error in DD-RSH-CAM's gap passes into these energies. Stiff modes rule the phonons' mean energy, so the Huang–Rhys factor is a lower bound. This hybrid's light, as it's calculated here, wasn't checked against measurement.", "The level (0/−1) lies so near the conduction-band bottom that the charge −1 may not be stable."]}, "run_times": ["HSE06 single point, with a search for lower states, in our DFT code, 2 runs (64 atoms): 56 to 99 s each on 8 vCPUs (AMD EPYC).", "HSE06 relaxation, with a search for lower states, in our DFT code, 8 runs (64 atoms): 53 to 1,213 s each on 8 vCPUs (AMD EPYC, Intel Xeon).", "HSE06 band edges of the host in our DFT code (16 atoms): 16 s on 16 vCPUs (AMD EPYC).", "HSE06 relaxation of the host's own cell in our DFT code (16 atoms): 155 s on 8 vCPUs (Intel Xeon).", "HSE06 band edges of the host in our DFT code (16 atoms): 84 s on 8 vCPUs (Intel Xeon).", "DD-RSH-CAM single point, with a search for lower states, in our DFT code, 2 runs (64 atoms): 73 to 124 s each on 8 vCPUs (AMD EPYC).", "DD-RSH-CAM relaxation, with a search for lower states, in our DFT code, 8 runs (64 atoms): 70 to 815 s each on 8 vCPUs (AMD EPYC, Intel Xeon).", "DD-RSH-CAM band edges of the host in our DFT code (16 atoms): 28 s on 16 vCPUs (AMD EPYC).", "DD-RSH-CAM relaxation of the host's own cell in our DFT code (16 atoms): 94 s on 8 vCPUs (AMD EPYC).", "DD-RSH-CAM band edges of the host in our DFT code (16 atoms): 79 s on 8 vCPUs (AMD EPYC).", "HSE06 single point of a reference in our DFT code, 2 runs (2 to 4 atoms): 8 to 24 s each on 8 vCPUs (AMD EPYC).", "r²SCAN single point, with a search for lower states, in our DFT code, 4 runs (64 atoms): 20 to 94 s each on 8 vCPUs (AMD EPYC, Intel Xeon).", "r²SCAN single point of a reference in our DFT code, 2 runs (2 to 4 atoms): 3 to 4 s each on 8 vCPUs (AMD EPYC).", "G₀W₀ of the host in our DFT code (16 atoms): 24 s on 16 vCPUs (AMD EPYC).", "G₀W₀ of a doped supercell in our DFT code, 2 runs (64 atoms): 50 to 67 s each on 16 vCPUs (AMD EPYC, Intel Xeon)."]}